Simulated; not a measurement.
{"formula": "CaLa2Ga3", "space_group": "P4/mmm", "property": "optical response and colour of a metal", "method": {"name": "r²SCAN", "program": "dft", "known_error": "In our tests on 21 metals, its reflectance near 633 nm missed the measured one by 4 percentage points in the median, but by 19 to 28 in copper, TiN and AuAl₂, and in an earlier test by 38 in VN."}, "notes": ["The spectrum is that of independent particles, without local fields or spin–orbit coupling. The free electrons' damping isn't calculated, but taken as 0.1 eV. The transitions between bands are smeared by 0.1 eV, and their lifetimes, which would smooth peaks and dips, are left out.", "A reflectance is a flat surface's at normal incidence, and the colour is that of its mirror reflection in daylight. They and ε are means over polarisations. The film is free-standing and has that mean ε, and the sunlight is AM1.5G. The sphere is far smaller than the wavelength, and a value for a range is a mean over photon energy.", "r²SCAN misplaces the f levels of La, so the transitions from or to them are unreliable.", "The lowest plasmon is taken as the first energy at which ε₁ rises through zero with an ε₂ under 2, or under 5 if that zero is sharp. The strongest peak of energy loss can lie far higher. Over 8 eV ε₁ often grazes zero, so the plasmon can be many eV wide, and another zero could have counted. Its energy hasn't been tested against measurement."], "values": {"unscreened_plasma_energy_of_free_electrons_eV": 3.81, "least_unscreened_plasma_energy_over_polarisations_eV": 3.62, "polarisation_of_plasmon_and_onset": "none, as they are those of the mean ε", "lowest_plasmon_eV": 11.29, "interband_onset_eV": null, "reflectance_percent": {"450 nm": 60, "550 nm": 66, "633 nm": 65, "650 nm": 64}, "permittivity_at_633_nm": {"ε1": -7.6, "ε2": 31}, "interband_ε2": {"0.5 eV": 44, "0.75 eV": 36, "1 eV": 31, "1.25 eV": 30, "1.5 eV": 29, "2 eV": 30, "3 eV": 9.8, "5 eV": 4.1}, "plasmonic_quality_−ε1/ε2_at_633_nm": 0.24, "colour_CIELAB": {"L*": 85, "a*": -2, "b*": 5, "C*": 6}, "sunlight_absorbed_by_an_opaque_piece_percent": 38, "daylight_through_a_10_nm_film_percent": 20, "width_of_hyperbolic_range_eV": 0.0, "absorption_of_a_small_sphere_in_water_um2_per_um3": {"400 to 700 nm": 17, "700 to 1350 nm": 4.4}, "mean_interband_ε2_from_800_to_2500_nm": 33}, "structure": {"cell": {"a": 3.692, "c": 11.455}, "sites": [["Ca", "1a", 0, 0, 0], ["La", "2g", 0, 0, 0.3264], ["Ga", "1d", 0.5, 0.5, 0.5], ["Ga", "2h", 0.5, 0.5, 0.153]], "relaxed_in": "r²SCAN", "starting_structure": "a calculated one from the Alexandria database"}, "ground_state": {"method": "r²SCAN", "program": "dft", "energy_above_hull_meV_per_atom": 103, "magnetic_order": "none"}, "notes_on_the_results": {"notes": ["The free electrons' plasma energy is 3.81 eV (3.9 across c and 3.6 along c). The mean ε₁ first rises through zero at 0.97 eV, but with an ε₂ of 33 that is too damped to count as a plasmon. The lowest zero that is sharp, or has little loss, is the plasmon at 11.29 eV.", "Up to 8 eV, the mean ε₂ of the transitions between bands has a local peak of 5.7 at 5.8 eV. It is already over 1 at 0.3 eV, the lowest energy that is looked at, so no onset is given. A clear window, in which it stays under 1 just above the plasmon, is looked for only where the plasmon lies under 5 eV.", "At 633 nm, depending on the polarisation, it reflects 67% across c and 61% along c, a contrast of 6 points.", "Between 0.5 and 5 eV, a small sphere of it in water absorbs with its most prominent peak at 4.82 eV, where its cross-section for each volume is 117 μm² per μm³ and ε is −2.0 + 3.4i for the polarisation that absorbs most. The sphere's plasmon needs ε₁ near −3.5 and a small ε₂.", "From 1.44 eV to 1.82 eV, ε₁ is negative for one polarisation and positive for another. But to count as hyperbolic it has to be larger in size than ε₂ in both, and no such range is 0.05 eV wide. Within that stretch it comes nearest at 1.69 eV, where ε is 4.3 + 33i across c and −3.6 + 29i along c."]}, "run_times": {"this_property": ["r²SCAN single point with independent-particle optics (6 atoms, 392 k-points, 111 bands, k·p interpolation between the k-points): 69 s on 4 vCPUs (AMD EPYC)."]}}